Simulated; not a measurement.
{"formula": "SrMgAgSi2", "space_group": "I-4m2", "property": "optical response and colour of a metal", "method": {"name": "r²SCAN", "program": "dft", "known_error": "In our tests on 21 metals, its reflectance near 633 nm missed the measured one by 4 percentage points in the median, but by 19 to 28 in copper, TiN and AuAl₂, and in an earlier test by 38 in VN."}, "notes": ["The spectrum is that of independent particles, without local fields or spin–orbit coupling. The free electrons' damping isn't calculated, but taken as 0.1 eV. The transitions between bands are smeared by 0.1 eV, and their lifetimes, which would smooth peaks and dips, are left out.", "A reflectance is a flat surface's at normal incidence, and the colour is that of its mirror reflection in daylight. They and ε are means over polarisations. The film is free-standing and has that mean ε, and the sunlight is AM1.5G. The sphere is far smaller than the wavelength, and a value for a range is a mean over photon energy.", "r²SCAN puts the filled d bands of Ag too high, so any transitions from them begin too low, in a true metal by some tenths of an eV.", "The lowest plasmon is taken as the first energy at which ε₁ rises through zero with an ε₂ under 2, or under 5 if that zero is sharp. The strongest peak of energy loss can lie far higher. Over 8 eV ε₁ often grazes zero, so the plasmon can be many eV wide, and another zero could have counted. Its energy hasn't been tested against measurement."], "values": {"unscreened_plasma_energy_of_free_electrons_eV": 4.3, "least_unscreened_plasma_energy_over_polarisations_eV": 4.01, "polarisation_of_plasmon_and_onset": "none, as they are those of the mean ε", "lowest_plasmon_eV": 13.28, "interband_onset_eV": null, "reflectance_percent": {"450 nm": 43, "550 nm": 42, "633 nm": 40, "650 nm": 40}, "permittivity_at_633_nm": {"ε1": 4.5, "ε2": 14}, "interband_ε2": {"0.5 eV": 5.7, "0.75 eV": 7.3, "1 eV": 6.0, "1.25 eV": 6.8, "1.5 eV": 11, "2 eV": 14, "3 eV": 12, "5 eV": 7.8}, "colour_CIELAB": {"L*": 71, "a*": -1, "b*": -1, "C*": 1}, "sunlight_absorbed_by_an_opaque_piece_percent": 54, "daylight_through_a_10_nm_film_percent": 33, "width_of_hyperbolic_range_eV": 0.06, "absorption_of_a_small_sphere_in_water_um2_per_um3": {"400 to 700 nm": 14, "700 to 1350 nm": 9.7}, "mean_interband_ε2_from_800_to_2500_nm": 7.2}, "structure": {"cell": {"a": 4.374, "c": 11.005}, "sites": [["Sr", "2a", 0, 0, 0], ["Mg", "2c", 0, 0.5, 0.25], ["Ag", "2d", 0, 0.5, 0.75], ["Si", "4e", 0, 0, 0.3928]], "relaxed_in": "r²SCAN", "starting_structure": "a calculated one from the Open Quantum Materials Database"}, "ground_state": {"method": "r²SCAN", "program": "dft", "energy_above_hull_meV_per_atom": 10, "magnetic_order": "none"}, "notes_on_the_results": {"notes": ["The free electrons' plasma energy is 4.30 eV (4.4 across c and 4.0 along c). The mean ε₁ first rises through zero at 1.07 eV, but with an ε₂ of 7.1 that is too damped to count as a plasmon. The lowest zero that is sharp, or has little loss, is the plasmon at 13.28 eV.", "Up to 8 eV, the mean ε₂ of the transitions between bands has local peaks of 17 at 1.8 eV and 15 at 3.9 eV. It is already over 1 at 0.3 eV, the lowest energy that is looked at, so no onset is given. A clear window, in which it stays under 1 just above the plasmon, is looked for only where the plasmon lies under 5 eV.", "At 633 nm, by axis, ε is 7.4 + 7.1i across c and −1.1 + 28i along c. Depending on the polarisation, it reflects 31% across c and 60% along c, a contrast of 29 points.", "Between 0.5 and 5 eV, a small sphere of it in water absorbs with its most prominent peak at 1.24 eV, where its cross-section for each volume is 14 μm² per μm³ and ε is −2.0 + 6.3i for the polarisation that absorbs most. By 5 eV that cross-section has risen further, to 74. The sphere's plasmon needs ε₁ near −3.5 and a small ε₂.", "From 0.94 eV to 1.00 eV the crystal is hyperbolic: ε₁ is negative for one polarisation and positive for another, and in both larger in size than ε₂. The loss matters least at 0.95 eV, where ε is −11 + 9.7i across c and 6.8 + 5.9i along c. Its lower end is set by the positive ε₁, and just beyond it ε is 5.7 + 6.1i along c. Its upper end is set by the negative ε₁, and just beyond it ε is −8.7 + 8.8i across c."]}, "run_times": {"this_property": ["r²SCAN single point with independent-particle optics (5 atoms, 576 k-points, 60 bands, k·p interpolation between the k-points): 49 s on 4 vCPUs (AMD EPYC)."]}}